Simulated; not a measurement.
{"formula": "W3Co20B6", "space_group": "Fm-3m", "property": "magnetic ground state among collinear orders", "method": {"name": "r²SCAN", "program": "dft", "known_error": "On metals of V to Ni other than oxides and halides in our tests, it told rightly whether a magnet has a net moment or is an antiferromagnet in 82 of 96, made strong magnets' net moments 14% too large on average, and gave moments to 13 of 22 that have no magnetic order. Its competing phases and elements may have used any of our builds. Put on one zero, their energies agreed within 0.13 meV per atom in nine of ten, but about one magnetic run in fifty ended in another state."}, "notes": ["The moments are spins alone, and a site's is that within a sphere whose radius is about 0.4 of its atom's shortest bond.", "A label such as W1 counts that element's sites, in the structure's order.", "The values with spin–orbit coupling rest on a further run, with no atom moved and the spins started along c. All the others leave it out.", "Moments that are too large can reverse the polarisation's sign, as they do in iron.", "r²SCAN puts the magnetic metals Cr, Fe and Co too low in energy beside many of their compounds, so one that has been made can seem unstable, most of all where that element is among its competing phases.", "In our tests r²SCAN made most magnetic metals' net moments too large, a few by over half. A weak moment can be several times too large, and even a large one may not be real."], "caution": "Some of these results are doubtful; see the notes after them.", "structure": {"cell": {"a": 10.437}, "sites": [["W", "4a", 0, 0, 0], ["W", "8c", 0.25, 0.25, 0.25], ["Co", "32f", 0.3823, 0.3823, 0.3823], ["Co", "48h", 0, 0.172, 0.172], ["B", "24e", 0.2722, 0, 0]], "relaxed_in": "r²SCAN", "starting_structure": "a calculated one from the Alexandria database"}, "values": {"magnetic_order": "ferromagnetic", "kind_of_order_is_decided_in_this_method": true, "net_moment_μB_per_formula_unit": 20.4, "magnetisation_T": 0.84, "site_moments_μB": {"W1": -0.2, "W2": -0.19, "Co1": 0.83, "Co2": 1.35, "B": -0.07}, "spin_polarisation_at_fermi_level_percent": -44, "with_spin_orbit": {"sizes_of_spin_moments_μB": {"W": 0.2, "Co": {"from": 0.8, "to": 1.34}}, "net_spin_moment_μB_per_formula_unit": 20.07}, "without_it_on_the_same_k_points": {"sizes_of_spin_moments_μB": {"W": 0.2, "Co": {"from": 0.81, "to": 1.34}}, "net_spin_moment_μB_per_formula_unit": 20.07}, "list_of_orders": [{"order": "parallel spins", "energy_meV_per_magnetic_atom": 0}, {"order": "spins opposed in 2/3 of the Co2–Co2 pairs at 2.30 Å and none of the Co1–Co1 pairs at 2.46 Å", "energy_meV_per_magnetic_atom": 36}, {"order": "spins opposed in none of the Co2–Co2 pairs at 2.30 Å and half of the Co1–Co1 pairs at 2.46 Å", "energy_meV_per_magnetic_atom": 37}, {"order": "spins opposed in all of the Co2–Co2 pairs at 2.30 Å and 1/3 of the Co1–Co1 pairs at 2.46 Å (0.3 to 1.3 μB on Co)", "energy_meV_per_magnetic_atom": 73}]}, "ground_state": {"method": "r²SCAN", "program": "dft", "energy_above_hull_meV_per_atom": 60}, "notes_on_the_results": {"notes": ["By their coarse meshes of k-points, the list's energies can be several meV off.", "The polarisation is averaged over about 0.1 eV, and is negative since it favours the minority spin.", "This is the lowest state found from ten collinear starts. The list's distances and energies, per Co, are from rougher runs with fewer k-points, on the structure relaxed from parallel spins. With the two compared states relaxed and with the full k-points, the best other state lies 30 meV per Co higher. The list leaves out the state without moments, which lies at +144."]}}